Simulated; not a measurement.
{"formula": "CuH10As4O16", "space_group": "P-1", "property": "relaxed structure and formation energy", "method": {"name": "r²SCAN+U+rVV10 (U = 3 eV on Cu)", "program": "dft", "known_error": "On molecular and organic crystals with hydrogen in our tests, none with a Hubbard U, it put 14 formation energies 0.1 eV per atom below their measured enthalpies, and made volumes 5% too small, on average. Its competing phases and elements may have used one too. Put on one zero, their energies agreed within 0.13 meV per atom in nine of ten, but about one magnetic run in fifty ended in another state."}, "notes": ["A learned potential took the relaxation's first steps, and DFT finished it. No distortion of lower symmetry was looked for, except any that an order of spins or orbitals brings, so the crystal may be unstable against one.", "The hull is built from a list of measured and predicted phases of these elements, in the same method. Most of those were relaxed by a learned potential and then loosely by DFT, which in a few left the potential's cell as it was.", "The energies of the metals with a U, and of O₂, F₂ and Cl₂, each have a shift that is fitted to measured formation enthalpies.", "The formation energy leaves out zero-point energy, which matters with so much hydrogen.", "A label such as H1 counts that element's sites, in the structure's order.", "Our list of phases has no other structure of this formula, so none was compared.", "Its gap is called direct or indirect in the zone of the magnetic cell, which is twice as large as the crystal's primitive cell and folds its bands.", "In our tests on ten oxides and oxychlorides of divalent Cu, the gap in r²SCAN with a U missed measured ones by 0.4 eV on average, and was from 1.0 too narrow to 0.4 too wide.", "r²SCAN+U+rVV10 can choose the wrong magnetic order, or give one to a crystal that really has none."], "caution": "Some of these results are doubtful; see the notes after them.", "values": {"formation_energy_eV_per_atom": -1.192, "energy_above_hull_meV_per_atom": 6, "band_gap_eV": 2.92, "gap_is_direct": false, "least_direct_gap_eV": 2.96, "density_g_per_cm3": 3.39, "volume_Å3_per_atom": 9.94, "magnetic_order": "antiferromagnetic", "kind_of_order_is_decided_in_this_method": true, "net_moment_μB_per_formula_unit": 0.0, "dimensions_of_bonding": 1, "is_polar": false, "nearest_neighbours_Å": {"H–O": 0.98, "As–O": 1.66, "Cu–O": 1.93}, "neighbours": {"Cu": "6 O (2 at 1.93, 2 at 1.98 and 2 at 2.52 Å) [CuO₆ octahedron, uneven bonds]", "H1, H2, H3 and H4": "1 O at 1.00 to 1.01 Å, facing 1 O at 1.60 to 1.72 Å (O–H···O 164 to 176°)", "H5": "1 O at 0.98 Å, facing 1 O at 1.82 Å (O–H···O 168°)", "As1 and As2": "4 O at 1.66 to 1.72 Å [AsO₄ tetrahedron, angles 104 to 114°]", "O1, O3, O5, O7 and O8": "1 H at 0.98 to 1.01 Å and 1 As at 1.71 to 1.72 Å", "O2": "1 H at 1.61 Å (bonded to another atom), 1 As at 1.66 Å and 1 Cu at 2.52 Å (As–O–Cu 121°)", "O4 and O6": "1 H at 1.60 to 1.62 Å (bonded to another atom), 1 As at 1.67 Å and 1 Cu at 1.93 to 1.98 Å (As–O–Cu 123 to 135°)"}, "lowest_mixture_of_other_formulas": [{"formula": "H5As3O10", "space_group": "P-1", "share_of_atoms": 0.387, "formation_energy_eV_per_atom": -1.231, "structure_is_from": "the Materials Project"}, {"formula": "H2O", "space_group": "R-3", "share_of_atoms": 0.323, "formation_energy_eV_per_atom": -1.085, "structure_is_from": "the Materials Project"}, {"formula": "CuAs2O6", "space_group": "C2/m", "share_of_atoms": 0.29, "formation_energy_eV_per_atom": -1.277, "structure_is_from": "Alexandria"}], "energy_above_that_mixture_meV_per_atom": 6}, "structure": {"cell": {"a": 5.364, "b": 7.506, "c": 8.076, "alpha": 105.92, "beta": 97.73, "gamma": 93.84}, "sites": [["Cu", "1a", 0, 0, 0], ["H", "2i", 0.0217, 0.4102, 0.2157], ["H", "2i", 0.0948, 0.1103, 0.427], ["H", "2i", 0.3336, 0.288, 0.927], ["H", "2i", 0.4139, 0.9609, 0.3042], ["H", "2i", 0.4348, 0.4598, 0.3446], ["As", "2i", 0.04, 0.2827, 0.6995], ["As", "2i", 0.4156, 0.8089, 0.7909], ["O", "2i", 0.1029, 0.2448, 0.4914], ["O", "2i", 0.1134, 0.904, 0.2735], ["O", "2i", 0.1348, 0.5317, 0.2646], ["O", "2i", 0.1425, 0.789, 0.8659], ["O", "2i", 0.3154, 0.3633, 0.842], ["O", "2i", 0.3299, 0.1554, 0.0544], ["O", "2i", 0.4104, 0.9753, 0.6817], ["O", "2i", 0.4111, 0.6008, 0.6361]], "relaxed_in": "r²SCAN+U+rVV10 (U = 3 eV on Cu)", "before_relaxation": {"source": "a calculated one from the Materials Project", "space_group": "P-1", "cell": {"a": 5.472, "b": 7.715, "c": 8.625, "alpha": 107.78, "beta": 98.55, "gamma": 92.94}, "sites": [["Cu", "1a", 0, 0, 0], ["H", "2i", 0.015, 0.4084, 0.2237], ["H", "2i", 0.1103, 0.1074, 0.4416], ["H", "2i", 0.3139, 0.284, 0.9258], ["H", "2i", 0.4089, 0.961, 0.2961], ["H", "2i", 0.4239, 0.4524, 0.3356], ["As", "2i", 0.0343, 0.2818, 0.6989], ["As", "2i", 0.4214, 0.8152, 0.7975], ["O", "2i", 0.1204, 0.2415, 0.5057], ["O", "2i", 0.1287, 0.9032, 0.2881], ["O", "2i", 0.1316, 0.5264, 0.2745], ["O", "2i", 0.1407, 0.7945, 0.8592], ["O", "2i", 0.2954, 0.3645, 0.8528], ["O", "2i", 0.3251, 0.1511, 0.0488], ["O", "2i", 0.4161, 0.9796, 0.6965], ["O", "2i", 0.419, 0.6044, 0.6465]]}}, "notes_on_the_results": {"notes": ["The strongest bonds, judged by their lengths, form chains, and the shortest contact between those is H–O at 1.60 Å. Between atoms other than H it is O–O at 2.61 Å.", "The formation energy is relative to Cu's fitted energy, H₂ molecules, grey As and O₂'s fitted energy.", "The relaxed crystal is itself among the listed phases, one from the Materials Project, and the Materials Project or the COD lists a sample in its space group.", "Occupations of the d shells' natural orbitals, out of 1 for each spin, with U = 3 eV on Cu: Cu, majority 1.00 × 2, 0.99 × 3 and minority 1.00 × 2, 0.99 × 2, 0.28.", "The electrons with a U may settle in several states, and this is the lowest that a search found in this cell."]}, "run_times": {"relaxation_and_ground_state": ["The learned potential PET-MAD, first guess at the structure, which DFT may not use (31 atoms): 16 s on 4 vCPUs (AMD EPYC).", "r²SCAN+U+rVV10 single point, 19 runs: from 8 s (31 atoms, 36 k-points, light settings) to 21 s (62 atoms, 24 k-points, spin-polarised, light settings) on 16 vCPUs (AMD EPYC), summing to 4.7 min.", "r²SCAN+U+rVV10 search for the lowest filling of the orbitals, 2 runs (spin-polarised, light settings): 15 s (31 atoms, 12 k-points) and 36 s (62 atoms, 8 k-points) on 16 vCPUs (AMD EPYC).", "r²SCAN+U+rVV10 relaxation, 4 runs (spin-polarised): from 34 s (31 atoms, 36 k-points, 9 steps) to 81 s (62 atoms, 72 k-points, 2 steps) on 16 vCPUs (AMD EPYC), summing to 3.4 min.", "r²SCAN+U+rVV10 single point with band energies, 3 runs (62 atoms, 72 k-points, spin-polarised): from 76 s (bands at 15 k-points) to 1.9 min (bands at 76 k-points) on 16 vCPUs (AMD EPYC), summing to 4.6 min.", "Together these used 3.6 vCPU-hours."]}}